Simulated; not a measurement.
{"formula": "Gd0.5Y0.5VO4", "space_group": "I4_1/amd", "property": "random alloy", "of": {"alloy": "Gd1-xYxVO4", "x": 0.5}, "method": {"name": "r²SCAN on a special quasirandom cell of 96 atoms, at 0 K and without the entropy of mixing; the gap is HSE06's without spin–orbit coupling, from that cell's highest filled level to its lowest empty one", "program": "The DFT code, and icet 4.0 for the arrangement", "known_error": "In our tests on 35 oxides of early transition metals to which it gave over 4 eV, HSE06's gap was always wider than the measured one, mostly an edge of absorption, by 1.0 eV on average."}, "notes": ["The gap is that of one small arrangement, whose outermost levels may lie on a few atoms, so it can differ in a larger cell.", "In our tests two codes' mixing energies differed by up to 1.3 meV per atom, which here would be 0.03 eV in the interaction parameter.", "r²SCAN can choose the wrong magnetic order for an end member, or give one to a crystal that really has none.", "The distances are means over each shared site's 8 nearest atoms.", "The formation energy is relative to ferromagnetic hcp Gd, hcp Y (ferromagnetic in r²SCAN, unlike the real metal; the moments lower that metal by about 40 meV per Y atom), bcc V and O₂ molecules."], "values": {"band_gap_eV": 4.51, "mixing_energy_meV_per_atom": 0.7, "interaction_parameter_eV_per_shared_site": 0.018, "formation_energy_eV_per_atom": -3.272, "net_spin_moment_μB_per_atom": 0.0, "mean_sizes_of_spin_moments_in_atomic_spheres_μB": {"Gd": 6.87}, "density_g_per_cm3": 4.87, "volume_Å3_per_atom": 13.53, "volume_above_vegards_law_percent": 0.0, "mean_nearest_neighbour_distances_Å": {"Gd–O": 2.4, "Y–O": 2.38}}, "structure": {"origin_choice": 2, "cell": {"a": 7.171, "c": 6.313}, "sites": [[{"Gd": 0.5, "Y": 0.5}, "4a", 0, 0.75, 0.125], ["V", "4b", 0, 0.25, 0.375], ["O", "16h", 0, 0.0668, 0.2024]], "relaxed_in": "r²SCAN", "starting_structure": "one between the relaxed GdVO4 and YVO4, both begun in the structure of GdVO4, which is a measured one from the Crystallography Open Database"}, "ground_state": {"method": "r²SCAN", "program": "dft", "energy_above_hull_meV_per_atom": 1}, "notes_on_the_results": {"notes": ["The cell's spins were started in the antiferromagnetic order that was found for GdVO4. No other start was tried, so a lower state may exist, and a real alloy's spins may be disordered. The mixing energy is taken from each end member's own lowest state, which for YVO4 has no moments.", "The structure is the supercell's average, in GdVO4's symmetry, and the atoms lie up to 0.03 Å from its sites. A learned potential took the relaxation's first steps, and DFT finished it.", "Another structure of this formula, one from the Materials Project in space group I-4m2, is level with the crystal, and has nearly the same volume."]}, "run_times": {"this_property": ["r²SCAN single point, 10 runs (spin-polarised): from 5 s (12 atoms, 4×4×4 k-mesh) to 24 s (12 atoms, 6×6×6 k-mesh) on 4 vCPUs, summing to 2.2 min.", "r²SCAN relaxation, 2 runs (12 atoms, spin-polarised, 6 steps): 19 s (4×4×4 k-mesh) and 19 s (32 k-points) on 4 vCPUs (Intel Xeon).", "r²SCAN single point with band energies (12 atoms, 6×6×6 k-mesh, bands at 60 k-points, spin-polarised): 14 s on 16 vCPUs (AMD EPYC).", "r²SCAN single point with band energies (12 atoms, 6×6×6 k-mesh, bands at 4 k-points, spin-polarised): 25 s on 4 vCPUs (Intel Xeon 6975P-C).", "The learned potential PET-OMat, first guess at the structure, which DFT may not use (12 atoms): 8 s on 4 vCPUs (AMD EPYC).", "r²SCAN single point, 2 runs (12 atoms): 10 s (256 k-points) and 11 s (4×4×4 k-mesh, spin-polarised) on 4 vCPUs (Intel Xeon).", "r²SCAN single point (96 atoms, 36 k-points, spin-polarised): 8.0 min on 16 vCPUs (Intel Xeon).", "r²SCAN relaxation (12 atoms, 4×4×4 k-mesh, 6 steps): 11 s on 4 vCPUs (Intel Xeon).", "r²SCAN relaxation (96 atoms, 8 k-points, spin-polarised, 5 steps): 2.4 min on 16 vCPUs (Intel Xeon).", "r²SCAN single point with band energies, 3 runs (12 atoms, 4×4×4 k-mesh): from 8 s (bands at 9 k-points) to 14 s (bands at 60 k-points) on 4 vCPUs (Intel Xeon), summing to 30 s.", "r²SCAN single point with band energies, 2 runs (96 atoms, 36 k-points, spin-polarised): 8.9 min (bands at 36 k-points) and 10 min (bands at 26 k-points) on 16 vCPUs (Intel Xeon).", "The learned potential PET-OMat, relaxations of the shaken end members, with the choice of their supercell (96 atoms): 37 s on 4 vCPUs (AMD EPYC).", "icet and the learned potential PET-OMat, search for a special quasirandom structure, and its relaxation to start DFT from (96 atoms): 32 s on 4 vCPUs (AMD EPYC).", "HSE06 single point with band energies (96 atoms, 8 k-points, bands at 1 k-point, spin-polarised): 7.3 min on 32 vCPUs (Intel Xeon).", "Together these used 12 vCPU-hours.", "Its runs, timed or not, include those on its pure end members."]}}